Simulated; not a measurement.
{"material": "Si/Si₀.₇₈₁₂₅Ge₀.₂₁₈₇₅ on Si₀.₅Ge₀.₅(001)", "family": "junctions of silicon, germanium and tin", "design": {"substrate": "Si0.5Ge0.5", "face": "001", "first": "Si", "second": "Si0.78125Ge0.21875"}, "junction": "Si/Si₀.₇₈₁₂₅Ge₀.₂₁₈₇₅ on Si₀.₅Ge₀.₅(001)", "substrate": "Si0.5Ge0.5", "face": "001", "method": "VASP. Each layer is strained to the substrate's lattice and relaxed in r²SCAN+rVV10. Its band edges are HSE06's, plus the shift that spin–orbit coupling gives the valence edge in r²SCAN. A superlattice of the two, relaxed in r²SCAN, lines them up. An alloy's conduction edge is the centre of its lowest unfolded valley. Its valence edge comes from the centre of its cell's three top levels, split again by the standard three-band formula, with its parents' calculated splitting under this strain and the cell's own strength of spin–orbit coupling.", "check_against_measurements": {"summary": "Against 19 measured junctions on (001), the barrier for holes missed by 0.10 eV on average, which passed narrowly. Most were measured by only one laboratory each, 17 have pure silicon as one side, and only three differ in tin, by up to 10%. The four barriers for electrons all join silicon to alloys with at most 35% germanium, so those in germanium-rich or tin alloys are unchecked, as are junctions of germanium with its tin alloys, the (110) face and the gaps.", "properties": {"barrier for holes": {"bar": "met", "least_change_taken_as_resolved": "0.2 eV"}, "barrier for electrons": {"bar": "missed, with only four measured junctions against the six needed, though those were 0.05 eV off on average", "least_change_taken_as_resolved": "0.2 eV"}}}, "limits": "The atoms are at rest and the interfaces abrupt. Each layer is taken as coherent and uniform, whether or not it could be grown so. This method's gaps are mostly too small, by up to about 0.3 eV in cubic III–V compounds, 0.5 in cubic II–VI ones and 0.9 in ZnO, so it can close a narrow gap that is really open. Against the centre of the top levels in cells of 256 atoms, in r²SCAN without spin–orbit coupling, an alloy's valence edge was mostly within 0.04 eV, but up to 0.12 too low in alloys of very unlike anions, whose highest, partly localised level lay up to 0.18 above it. The small cell also mixes the valleys, so the conduction edge can lie 0.3 eV above the cell's lowest level, and is then uncertain by about 0.1.", "definition": "A barrier is the step in energy that a carrier meets in passing from the first layer into the second, as the mean of the superlattice's two interfaces. For electrons it is the second layer's conduction edge less the first's, and for holes the first layer's valence edge less the second's.", "barriers_eV": {"HSE06": {"electrons": 0.18, "holes": -0.092}, "HSE06 with spin–orbit coupling": {"electrons": 0.18, "holes": -0.103}}, "alignment_as_calculated": "of type II, with electrons in the first layer and holes in the second, whose edges lie 0.69 eV apart, though its smaller barrier is near enough to zero for the method's error to change the type", "first_layer": {"material": "Si", "cell": "four atoms", "unstrained_a_by_Vegards_law_A": 5.432, "mean_strain_in_plane_percent": 2.01, "strain_along_growth_axis_percent": -1.54, "mean_tensile_stress_in_plane_GPa": 3.5, "mean_bond_lengths_A": {"Si–Si": 2.372}, "band_gap_eV": {"HSE06": 0.794, "HSE06 with spin–orbit coupling": 0.793}, "HSE06_valleys_above_conduction_edge_eV": {"Δ": [0.33, 0.33, -0.0], "X": [0.47, 0.47, 0.18], "L": [1.13, 1.13, 1.13, 1.13], "Γ": [2.26]}, "r2SCAN_splitting_of_top_two_valence_bands_eV": 0.239, "structure_before_relaxing": {"cell_A": [[3.918, 0.0, 0.0], [0.0, 3.918, 0.0], [0.0, 0.0, 5.332]], "symbols": ["Si", "Si", "Si", "Si"], "positions_A": [[0.0, 0.0, 0.666], [1.959, 0.0, 1.999], [1.959, 1.959, 3.332], [0.0, 1.959, 4.665]]}, "structure_after_relaxing": {"cell_A": [[3.918, 0.0, 0.0], [0.0, 3.918, 0.0], [0.0, 0.0, 5.348]], "symbols": ["Si", "Si", "Si", "Si"], "positions_A": [[-0.0, 0.0, 0.669], [1.959, -0.0, 2.006], [1.959, 1.959, 3.343], [0.0, 1.959, 4.68]]}}, "second_layer": {"material": "Si0.78125Ge0.21875", "cell": "one special quasirandom structure of 32 atoms", "unstrained_a_by_Vegards_law_A": 5.48, "mean_strain_in_plane_percent": 1.11, "strain_along_growth_axis_percent": -1.04, "mean_tensile_stress_in_plane_GPa": 2.1, "mean_bond_lengths_A": {"Ge–Ge": 2.443, "Si–Ge": 2.401, "Si–Si": 2.368}, "band_gap_eV": {"HSE06": 0.883, "HSE06 with spin–orbit coupling": 0.87}, "HSE06_valleys_above_conduction_edge_eV": {"Δ": [0.2, 0.21, 0.0], "X": [0.31, 0.3, 0.12], "L": [0.84, 0.84, 0.84, 0.85], "Γ": [2.16]}, "splitting_of_top_two_valence_bands_from_its_parents_under_this_strain_eV": 0.12, "small_cells_own_highest_level_above_the_valence_edge_eV": 0.004, "structure_before_relaxing": {"cell_A": [[7.836, 0.0, 0.0], [0.0, 7.836, 0.0], [0.0, 0.0, 10.847]], "symbols": ["Si", "Si", "Si", "Si", "Si", "Si", "Si", "Si", "Si", "Si", "Ge", "Si", "Si", "Si", "Ge", "Si", "Si", "Si", "Si", "Si", "Si", "Si", "Si", "Ge", "Ge", "Si", "Si", "Si", "Ge", "Ge", "Ge", "Si"], "positions_A": [[0.0, 0.0, 0.678], [1.959, 0.0, 2.034], [1.959, 1.959, 3.39], [0.0, 1.959, 4.745], [0.0, 0.0, 6.101], [1.959, 0.0, 7.457], [1.959, 1.959, 8.813], [0.0, 1.959, 10.169], [0.0, 3.918, 0.678], [1.959, 3.918, 2.034], [1.959, 5.877, 3.39], [0.0, 5.877, 4.745], [0.0, 3.918, 6.101], [1.959, 3.918, 7.457], [1.959, 5.877, 8.813], [0.0, 5.877, 10.169], [3.918, 0.0, 0.678], [5.877, 0.0, 2.034], [5.877, 1.959, 3.39], [3.918, 1.959, 4.745], [3.918, 0.0, 6.101], [5.877, 0.0, 7.457], [5.877, 1.959, 8.813], [3.918, 1.959, 10.169], [3.918, 3.918, 0.678], [5.877, 3.918, 2.034], [5.877, 5.877, 3.39], [3.918, 5.877, 4.745], [3.918, 3.918, 6.101], [5.877, 3.918, 7.457], [5.877, 5.877, 8.813], [3.918, 5.877, 10.169]]}, "structure_after_relaxing": {"cell_A": [[7.836, 0.0, 0.0], [0.0, 7.836, 0.0], [0.0, 0.0, 10.847]], "symbols": ["Si", "Si", "Si", "Si", "Si", "Si", "Si", "Si", "Si", "Si", "Ge", "Si", "Si", "Si", "Ge", "Si", "Si", "Si", "Si", "Si", "Si", "Si", "Si", "Ge", "Ge", "Si", "Si", "Si", "Ge", "Ge", "Ge", "Si"], "positions_A": [[0.001, 0.008, 0.688], [1.952, 0.024, 2.019], [1.953, 1.948, 3.383], [0.004, 1.952, 4.734], [-0.003, 0.007, 6.091], [1.951, 0.021, 7.426], [1.926, 1.952, 8.79], [-0.001, 1.95, 10.173], [-0.003, 3.908, 0.684], [1.933, 3.894, 2.043], [1.949, 5.888, 3.39], [-0.02, 5.885, 4.766], [0.021, 3.912, 6.072], [1.931, 3.898, 7.452], [1.951, 5.885, 8.813], [0.004, 5.884, 10.219], [3.917, -0.014, 0.707], [5.885, -0.0, 2.039], [5.884, 1.952, 3.389], [3.916, 1.932, 4.709], [3.921, 0.012, 6.095], [5.886, 0.026, 7.433], [5.908, 1.927, 8.812], [3.918, 1.93, 10.145], [3.922, 3.932, 0.703], [5.905, 3.917, 2.064], [5.888, 5.883, 3.397], [3.939, 5.904, 4.742], [3.896, 3.908, 6.076], [5.906, 3.893, 7.459], [5.884, 5.911, 8.837], [3.913, 5.905, 10.194]]}}, "superlattice_before_relaxing": {"cell_A": [[7.836, 0.0, 0.0], [0.0, 7.836, 0.0], [0.0, 0.0, 32.315]], "symbols": ["Si", "Si", "Si", "Si", "Si", "Si", "Si", "Si", "Si", "Si", "Si", "Si", "Si", "Si", "Si", "Si", "Si", "Si", "Si", "Si", "Si", "Si", "Si", "Si", "Si", "Si", "Si", "Si", "Si", "Si", "Si", "Si", "Si", "Si", "Si", "Si", "Si", "Si", "Si", "Si", "Si", "Si", "Si", "Si", "Si", "Si", "Si", "Si", "Si", "Si", "Si", "Si", "Si", "Si", "Si", "Si", "Si", "Si", "Ge", "Si", "Si", "Si", "Ge", "Si", "Si", "Si", "Si", "Si", "Si", "Si", "Si", "Ge", "Ge", "Si", "Si", "Si", "Ge", "Ge", "Ge", "Si", "Si", "Si", "Si", "Si", "Si", "Si", "Ge", "Si", "Si", "Si", "Si", "Si", "Ge", "Si", "Si", "Si"], "positions_A": [[0.0, 0.0, 0.669], [1.959, 0.0, 2.006], [1.959, 1.959, 3.343], [0.0, 1.959, 4.68], [0.0, 0.0, 6.017], [1.959, 0.0, 7.354], [1.959, 1.959, 8.691], [0.0, 1.959, 10.028], [0.0, 0.0, 11.365], [1.959, 0.0, 12.702], [1.959, 1.959, 14.039], [0.0, 1.959, 15.377], [0.0, 3.918, 0.669], [1.959, 3.918, 2.006], [1.959, 5.877, 3.343], [0.0, 5.877, 4.68], [0.0, 3.918, 6.017], [1.959, 3.918, 7.354], [1.959, 5.877, 8.691], [0.0, 5.877, 10.028], [0.0, 3.918, 11.365], [1.959, 3.918, 12.702], [1.959, 5.877, 14.039], [0.0, 5.877, 15.377], [3.918, 0.0, 0.669], [5.877, 0.0, 2.006], [5.877, 1.959, 3.343], [3.918, 1.959, 4.68], [3.918, 0.0, 6.017], [5.877, 0.0, 7.354], [5.877, 1.959, 8.691], [3.918, 1.959, 10.028], [3.918, 0.0, 11.365], [5.877, 0.0, 12.702], [5.877, 1.959, 14.039], [3.918, 1.959, 15.377], [3.918, 3.918, 0.669], [5.877, 3.918, 2.006], [5.877, 5.877, 3.343], [3.918, 5.877, 4.68], [3.918, 3.918, 6.017], [5.877, 3.918, 7.354], [5.877, 5.877, 8.691], [3.918, 5.877, 10.028], [3.918, 3.918, 11.365], [5.877, 3.918, 12.702], [5.877, 5.877, 14.039], [3.918, 5.877, 15.377], [0.001, 0.008, 16.733], [1.952, 0.024, 18.064], [1.953, 1.948, 19.428], [0.004, 1.952, 20.779], [7.834, 0.007, 22.136], [1.951, 0.021, 23.472], [1.926, 1.952, 24.835], [7.836, 1.95, 26.218], [7.833, 3.908, 16.729], [1.933, 3.894, 18.089], [1.949, 5.888, 19.435], [7.816, 5.885, 20.811], [0.021, 3.912, 22.117], [1.931, 3.898, 23.497], [1.951, 5.885, 24.859], [0.004, 5.884, 26.264], [3.917, 7.823, 16.752], [5.885, 7.836, 18.084], [5.884, 1.952, 19.434], [3.916, 1.932, 20.754], [3.921, 0.012, 22.14], [5.886, 0.026, 23.478], [5.908, 1.927, 24.857], [3.918, 1.93, 26.19], [3.922, 3.932, 16.748], [5.905, 3.917, 18.109], [5.888, 5.883, 19.442], [3.939, 5.904, 20.787], [3.896, 3.908, 22.121], [5.906, 3.893, 23.504], [5.884, 5.911, 24.882], [3.913, 5.905, 26.239], [0.001, 0.008, 27.58], [1.952, 0.024, 28.91], [1.953, 1.948, 30.274], [0.004, 1.952, 31.626], [7.833, 3.908, 27.576], [1.933, 3.894, 28.935], [1.949, 5.888, 30.282], [7.816, 5.885, 31.658], [3.917, 7.823, 27.598], [5.885, 7.836, 28.931], [5.884, 1.952, 30.28], [3.916, 1.932, 31.601], [3.922, 3.932, 27.594], [5.905, 3.917, 28.956], [5.888, 5.883, 30.289], [3.939, 5.904, 31.633]]}, "superlattice_after_relaxing": {"cell_A": [[7.836, 0.0, 0.0], [0.0, 7.836, 0.0], [0.0, 0.0, 32.315]], "symbols": ["Si", "Si", "Si", "Si", "Si", "Si", "Si", "Si", "Si", "Si", "Si", "Si", "Si", "Si", "Si", "Si", "Si", "Si", "Si", "Si", "Si", "Si", "Si", "Si", "Si", "Si", "Si", "Si", "Si", "Si", "Si", "Si", "Si", "Si", "Si", "Si", "Si", "Si", "Si", "Si", "Si", "Si", "Si", "Si", "Si", "Si", "Si", "Si", "Si", "Si", "Si", "Si", "Si", "Si", "Si", "Si", "Si", "Si", "Ge", "Si", "Si", "Si", "Ge", "Si", "Si", "Si", "Si", "Si", "Si", "Si", "Si", "Ge", "Ge", "Si", "Si", "Si", "Ge", "Ge", "Ge", "Si", "Si", "Si", "Si", "Si", "Si", "Si", "Ge", "Si", "Si", "Si", "Si", "Si", "Ge", "Si", "Si", "Si"], "positions_A": [[-0.005, 0.004, 0.671], [1.962, -0.0, 1.996], [1.961, 1.96, 3.335], [0.002, 1.958, 4.677], [0.001, -0.001, 6.015], [1.959, -0.001, 7.354], [1.959, 1.959, 8.691], [0.0, 1.96, 10.029], [0.001, -0.001, 11.364], [1.956, 0.0, 12.706], [1.956, 1.957, 14.048], [-0.006, 1.961, 15.386], [-0.005, 3.913, 0.663], [1.961, 3.917, 1.993], [1.96, 5.876, 3.334], [0.0, 5.877, 4.674], [0.001, 3.918, 6.014], [1.959, 3.918, 7.353], [1.96, 5.877, 8.691], [0.001, 5.876, 10.028], [0.001, 3.919, 11.369], [1.959, 3.918, 12.711], [1.955, 5.88, 14.048], [-0.001, 5.875, 15.393], [3.923, 0.002, 0.656], [5.874, 0.005, 2.005], [5.876, 1.96, 3.345], [3.916, 1.959, 4.679], [3.918, -0.001, 6.015], [5.877, -0.0, 7.353], [5.877, 1.959, 8.691], [3.918, 1.959, 10.031], [3.918, -0.0, 11.369], [5.881, -0.001, 12.702], [5.88, 1.957, 14.037], [3.925, 1.938, 15.368], [3.923, 3.915, 0.658], [5.875, 3.912, 2.002], [5.876, 5.876, 3.336], [3.918, 5.877, 4.676], [3.918, 3.918, 6.015], [5.877, 3.918, 7.352], [5.877, 5.877, 8.691], [3.918, 5.877, 10.03], [3.918, 3.919, 11.37], [5.877, 3.92, 12.707], [5.881, 5.88, 14.046], [3.919, 5.9, 15.374], [-0.006, 0.004, 16.721], [1.954, 0.023, 18.043], [1.953, 1.945, 19.417], [0.004, 1.951, 20.773], [7.834, 0.007, 22.131], [1.95, 0.022, 23.469], [1.925, 1.951, 24.835], [7.837, 1.948, 26.222], [7.832, 3.914, 16.735], [1.935, 3.896, 18.084], [1.951, 5.892, 19.427], [7.817, 5.885, 20.804], [0.022, 3.912, 22.112], [1.93, 3.897, 23.496], [1.95, 5.886, 24.86], [0.005, 5.886, 26.271], [3.925, 7.839, 16.729], [5.883, 7.835, 18.077], [5.885, 1.951, 19.428], [3.915, 1.93, 20.748], [3.921, 0.013, 22.138], [5.886, 0.026, 23.475], [5.91, 1.926, 24.859], [3.917, 1.928, 26.192], [3.924, 3.917, 16.735], [5.902, 3.919, 18.108], [5.885, 5.886, 19.439], [3.938, 5.906, 20.784], [3.895, 3.907, 22.117], [5.907, 3.893, 23.503], [5.885, 5.913, 24.885], [3.912, 5.906, 26.244], [0.002, 0.01, 27.592], [1.954, 0.025, 28.929], [1.955, 1.956, 30.293], [-0.002, 1.953, 31.635], [7.833, 3.906, 27.579], [1.93, 3.891, 28.939], [1.949, 5.879, 30.293], [7.81, 5.881, 31.661], [3.915, 7.823, 27.607], [5.882, 7.837, 28.94], [5.881, 1.954, 30.29], [3.92, 1.958, 31.626], [3.921, 3.932, 27.6], [5.906, 3.915, 28.96], [5.886, 5.88, 30.291], [3.943, 5.877, 31.643]]}, "run_times": ["r²SCAN+rVV10 relaxation of a strained layer in VASP, 2 runs (4 to 32 atoms): 91 to 848 s each on 16 vCPUs (AMD EPYC).", "r²SCAN and HSE06 levels of a strained layer in VASP, 2 runs (4 to 32 atoms): 33 to 970 s each on 16 vCPUs (AMD EPYC).", "r²SCAN levels of a strained layer, without and with spin–orbit coupling, in VASP, 2 runs (4 to 32 atoms): 32 to 322 s each on 16 vCPUs (AMD EPYC, Intel Xeon).", "r²SCAN relaxation of the superlattice in VASP (96 atoms): 1,038 s on 60 vCPUs (AMD EPYC)."]}